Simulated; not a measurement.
{"step": "Rh(cod)* + O* → Rh(cyclo[CH2CH2CHCHCH2CHCHCH])* + OH*", "abbreviations": {"cod": "1,5-cyclooctadiene, C8H12"}, "face": "Rh(211)", "about": "Part of a network of reactions for the thermal atomic layer deposition of Rh on itself. The slab was cut from the crystal at rev-vdW-DF2's lattice (a = 3.811 Å), and is 8.4 Å thick, with its lowest 50% of atoms held. It has (111) terraces three atoms wide, between (100) steps. In rev-vdW-DF2's tests of this slab with Cl, CO and an adatom, a finer k-mesh than the energies' moved an energy of adsorption by up to 0.02 eV (1.3%), a wider cell (where the site was the same) by 0.006 eV (0.4%), and more held layers by 0.03 eV (1.7%), where the percentages are of those energies' mean size. The clean slab has no moment in rev-vdW-DF2, but r²SCAN+rVV10 has a magnetic state that is 2 meV an atom lower, which isn't used.", "method": "Plane-wave PAW DFT in our DFT code. rev-vdW-DF2 made the structures and vibrations, from starts that learned potentials proposed, and r²SCAN+rVV10, optB88-vdW and RPBE are single points on those structures. optB88-vdW is close kin to rev-vdW-DF2, so their agreement shows little, and RPBE has no dispersion, so it binds large fragments too weakly. A star marks what is adsorbed. Each fragment is alone in its cell on a clean face, where a film that grows is crowded and rough. Energies are electronic, with no zero-point energy unless they say so. The slab is Rh120, with its lowest 60 atoms held, in a cell of 1.78 nm² by 25 Å, with a dipole correction. Its k-mesh is 2×2 shifted for structures and 2×2 shifted for energies, which are extrapolated from a Gaussian smearing of 0.2 eV. Each energy had a search for lower electronic states. rev-vdW-DF2's also tested for a magnet, and the other methods have spin only where it found one. Wavenumbers are with the slab held still, so by the reduced mass the stretch of a bond to one of its atoms is too low, by up to about half where that atom is much the lighter. Reactants and products are each at their lowest found, and apart, from runs that aren't among those timed here. Atoms count as bonded within 1.22 times the sum of their covalent radii plus 0.1 Å, and hollows of different stacking aren't told apart.", "search": "The learned potential PET-MAD began 18 scans and 40 guesses with the bonds half made, and refined the lowest, which it also tried at 24 other places. Another learned potential climbed from 32 copies of the lowest tops. DFT tried 3 of the lowest paths, and a lower one may exist. Moves between sites and conformers are taken to be faster than the step. One calculator jumped between all these structures, which is the likely cause of any warning on its trajectory's energy.", "known_errors": ["Against 15 barriers of small molecules on Ru, Rh, Ir and NiAl, derived from measurements (three are those of functionals that match molecular beams, one of them RPBE), the mean absolute error was 0.41 eV (46% of the mean size) in rev-vdW-DF2, 0.50 (55%) in r²SCAN+rVV10, 0.35 (39%) in optB88-vdW and 0.16 (18%) in RPBE. On average rev-vdW-DF2 put the 7 from the gas 0.56 eV (77%) too low, the 5 splittings on the surface 0.29 eV (31%) too low and the 3 recombinations 0.28 eV (22%) too high. In rev-vdW-DF2, 29 differences between them of over 0.2 eV (0.87 on average) were 58% off, and 86% had the right sign. So rev-vdW-DF2 missed our pass mark (0.2 eV and 25%, with differences under 50% off and 85% right in sign). RPBE met it. Trends between faces are barely tested. No measured case had a halogen, a precursor or a large ligand, or was on Mo or a silicide.", "In all 26 whole reactions that were checked against tabulated enthalpies (of metal halides, carbonyls and RuO₄), all four methods put the way from the gaseous precursor to the film too far uphill, by a mean 1.6 to 1.9 eV a molecule (47% to 57% of the mean size). Their spread doesn't show this error, and how it's shared among the steps is unknown.", "A random 162 steps were searched again on PET-MAD alone, about three times as hard and from another seed. In rev-vdW-DF2 its top was over 0.1 eV lower (about 14% of a typical barrier) in 24, and that much higher in 11. Only 10 of the lower ones were converged saddles that lead to the products, and those were at most 0.5 eV lower.", "As a test of the program alone, VASP made r²SCAN+rVV10 single points on the same structures for 1099 steps of smaller fragments without spin. Its barriers differed from our DFT code's by a mean 0.004 eV (0.6% of their mean size), and by at most 0.03."], "outcome": "The top is a saddle that was converged on DFT's forces, with a negative curvature along its mode. DFT relaxations from its two sides gave the structures before and after it. Those could stop at 0.05 eV/Å, so either may be a shelf and no true minimum.", "top_above_the_reactants_eV": {"rev-vdW-DF2": 1.1, "r²SCAN+rVV10": 1.18, "optB88-vdW": 1.14, "RPBE": 1.23, "range": "0.13 eV, 11% of their mean size (0.08 eV without RPBE)"}, "reaction_energy_eV": {"rev-vdW-DF2": -0.34, "r²SCAN+rVV10": -0.46, "optB88-vdW": -0.24, "RPBE": -0.15, "range": "0.31 eV, 104% of their mean size (0.22 eV without RPBE)", "signs": "agree"}, "rates": {"about": "By transition-state theory, at kT/h over the highest in free energy of the top and the two sides, with no tunnelling, diffusion or count of equivalent paths. Where two fragments meet, a constant is per site, and is to be multiplied by both coverages. The adsorbate's atoms vibrate harmonically on a rigid slab, with imaginary modes and those under 50 cm⁻¹ raised to that, which understates the entropy of what is loosely bound.", "°C": [200, 300, 400], "forward": {"rev-vdW-DF2_zero_point_change_to_the_top_eV": -0.17, "rev-vdW-DF2_prefactor_over_the_top_at_300_°C_per_s": "3.3e+12", "log10_rate_constant_per_s": {"rev-vdW-DF2": [2.6, 4.3, 5.6], "r²SCAN+rVV10": [1.7, 3.7, 5.0], "optB88-vdW": [2.1, 4.0, 5.3], "RPBE": [1.3, 3.3, 4.7], "range": [1.3, 1.0, 0.9], "range_without_RPBE": [0.9, 0.6, 0.6]}}, "backward": {"rev-vdW-DF2_zero_point_change_to_the_top_eV": -0.13, "rev-vdW-DF2_prefactor_over_the_top_at_300_°C_per_s": "1.3e+13", "log10_rate_constant_per_s": {"rev-vdW-DF2": [-0.9, 1.6, 3.3], "r²SCAN+rVV10": [-3.0, -0.1, 1.9], "optB88-vdW": [-0.3, 2.1, 3.8], "RPBE": [-0.1, 2.2, 3.9], "range": [2.9, 2.3, 2.0], "range_without_RPBE": [2.7, 2.2, 1.9]}}}, "in_rev-vdW-DF2": {"apart": {"Rh(cod)*": "Rh to 5 Rh", "O*": "O to 2 Rh", "Rh(cyclo[CH2CH2CHCHCH2CHCHCH])*": "Rh to 5 Rh; C to 1 Rh (×3); H to 1 Rh", "OH*": "O to 2 Rh"}, "along_the_path": {"before": {"eV_against_the_top_on_the_structures_mesh": -1.11, "parting_C19–H21_Å": 1.1, "forming_H21–O22_Å": 2.36, "bonded": "Rh to 5 Rh; O to 2 Rh"}, "top": {"eV_against_the_top_on_the_structures_mesh": 0.0, "parting_C19–H21_Å": 1.46, "forming_H21–O22_Å": 1.17, "bonded": "Rh to 5 Rh; O to 2 Rh"}, "after": {"eV_against_the_top_on_the_structures_mesh": -1.01, "parting_C19–H21_Å": 3.2, "forming_H21–O22_Å": 0.98, "bonded": "Rh to 5 Rh; C to 1 Rh (×2); O to 2 Rh"}}, "at_the_top": {"bonds_to_the_slab_Å": {"Rh1–Rh(s)": [2.61, 2.65, 2.7, 2.72, 2.75], "O22–Rh(s)": [2.0, 2.0]}, "own_bonds_Å": {"Rh1–C2": 2.31, "Rh1–C4": 2.13, "C2–C4": 1.44, "C4–C6": 1.53, "C6–C9": 1.54, "Rh1–C12": 2.2, "C9–C12": 1.51, "Rh1–C14": 2.19, "C12–C14": 1.41, "C14–C16": 1.52, "C2–C19": 1.44, "C16–C19": 1.51, "H21–O22": 1.17}, "bader_charge_e": -0.37, "bader_charges_e": {"Rh1": 0.21, "C2": -0.07, "C4": -0.09, "C6": 0.05, "C9": 0.06, "C12": -0.1, "C14": -0.08, "C16": 0.05, "C19": -0.12, "O22": -0.87}, "work_function_eV": {"clean": 5.14, "with_it": 4.58}, "d_band_centre_of_the_bonded_atoms_when_clean_eV": -1.72, "largest_move_of_a_slab_atom_Å": 0.09, "wavenumbers_cm-1": "1396i 46 70 72 99 113 123 174 202 227 252 281 290 316 348 375 388 434 491 530 560 668 691 758 779 807 827 832 870 880 933 958 970 984 999 1033 1070 1133 1150 1156 1179 1192 1201 1212 1266 1280 1306 1325 1329 1353 1404 1416 1428 1444 1452 2744 2899 2901 2916 2933 2942 2950 2956 2960 2979 2991", "structure_Å": "Rh1 0.00 0.00 0.87; C2 0.87 1.56 2.33; H3 1.16 2.51 1.86; C4 -0.54 1.32 2.46; H5 -1.15 2.15 2.06; C6 -1.15 0.61 3.66; H7 -0.47 0.71 4.52; H8 -2.08 1.12 3.94; C9 -1.46 -0.88 3.40; H10 -2.49 -0.97 3.01; H11 -1.44 -1.46 4.34; C12 -0.52 -1.50 2.39; H13 -0.89 -2.45 1.94; C14 0.88 -1.33 2.37; H15 1.45 -2.07 1.79; C16 1.68 -0.58 3.42; H17 2.65 -1.09 3.55; H18 1.18 -0.64 4.41; C19 1.93 0.85 3.00; H20 2.58 1.46 3.64; H21 3.07 0.79 2.10; O22 4.10 0.86 1.54; Rh(s) -0.25 1.34 -1.36; Rh(s) 0.30 -1.34 -1.40; Rh(s) 2.13 0.42 -0.73; Rh(s) -2.46 0.89 0.03; Rh(s) -1.89 -1.76 0.03; Rh(s) 4.01 2.20 0.06; Rh(s) 4.51 -0.46 0.09"}}, "notes": ["Whatever has over nine atoms other than H is in a wider cell than the rest. Each energy is taken against its own cell's clean slab."], "run_times": ["a search for a fragment's poses with the learned potential PET-MAD (141 atoms): 1,774 s on 16 vCPUs (Intel Xeon).", "a search for a step's saddles with the learned potential PET-MAD (142 atoms): 4,237 s on 16 vCPUs (AMD EPYC).", "rev-vdW-DF2 search for a saddle and its ends in our DFT code, with the learned potential PET-MAD choosing the steps (142 atoms): 6,543 s on 16 vCPUs (Intel Xeon).", "rev-vdW-DF2 relaxation of a slab in our DFT code (120 atoms): 124 s on 16 vCPUs (AMD EPYC).", "rev-vdW-DF2 single point on a slab in our DFT code, with a search for lower electronic states, 3 runs (120 to 142 atoms): 351 to 678 s each on 16 vCPUs (AMD EPYC, Intel Xeon).", "r²SCAN+rVV10 single point on a slab in our DFT code, with a search for lower electronic states, 2 runs (120 to 142 atoms): 256 to 295 s each on 16 vCPUs (AMD EPYC).", "optB88-vdW single point on a slab in our DFT code, with a search for lower electronic states, 2 runs (120 to 142 atoms): 85 to 424 s each on 16 vCPUs (AMD EPYC, Intel Xeon).", "RPBE single point on a slab in our DFT code, with a search for lower electronic states, 2 runs (120 to 142 atoms): 87 to 174 s each on 16 vCPUs (AMD EPYC, Intel Xeon).", "searches for saddles and their ends with a learned potential, and not DFT (142 atoms): 23 s on one shared H100.", "rev-vdW-DF2 force constants of an adsorbate by finite differences in our DFT code, 4 runs (142 atoms): 1,285 to 2,447 s each on 16 vCPUs (AMD EPYC)."]}